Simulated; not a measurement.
{"formula": "BiMnGaO5", "space_group": "Pbam", "property": "altermagnetism and spin splitting", "method": {"name": "r²SCAN+U (U = 1.7 eV on Mn)", "program": "dft", "known_error": "Its classing of a given order agreed with a second analysis for all 137 antiferromagnets in our tests, and r²SCAN overstated the largest splitting by 40% in the one metal that we set against photoemission (Yang et al., arXiv:2405.12575)."}, "notes": ["These values belong to the calculated collinear order, which may well not be the real one, and another order would have others.", "The remaining notes are on the crystal's structure and ground state.", "In our tests on oxides, the gap in r²SCAN with a U missed measured ones by 0.5 eV on average, and was about as often too wide as too narrow.", "r²SCAN+U can choose the wrong magnetic order, or give one to a crystal that really has none."], "caution": "The crystal's structure or ground state is in some doubt; see the notes after the results.", "structure": {"cell": {"a": 7.479, "b": 8.577, "c": 5.746}, "sites": [["Bi", "4g", 0.1451, 0.3355, 0], ["Mn", "4e", 0, 0, 0.2549], ["Ga", "4h", 0.1121, 0.6455, 0.5], ["O", "4f", 0, 0.5, 0.2824], ["O", "4g", 0.1547, 0.0531, 0], ["O", "4h", 0.1491, 0.0712, 0.5], ["O", "8i", 0.1079, 0.7988, 0.2531]], "relaxed_in": "r²SCAN+U (U = 1.7 eV on Mn)", "starting_structure": "a guess, made by putting other elements into another crystal's structure, and relaxing or resizing it with learned potentials"}, "values": {"is_altermagnet": true, "largest_spin_moment_within_a_sphere_μB": 2.6, "wave_type": "d", "mean_splitting_in_the_top_1_eV_of_filled_states_eV": 0.017, "mean_splitting_in_the_bottom_1_eV_of_empty_states_eV": 0.012, "largest_splitting_in_those_filled_states_eV": 0.089, "is_clearly_below_other_sorts_of_order": false, "best_other_order_less_best_altermagnet_meV_per_magnetic_atom": 0.1}, "ground_state": {"method": "r²SCAN+U", "program": "dft", "energy_above_hull_meV_per_atom": 0, "magnetic_order": "antiferromagnetic"}, "notes_on_the_results": {"notes": ["In the calculated order, spins are parallel out to 2.93 Å, and opposed in all of the Mn–Mn pairs at 5.69 Å and in none at 5.75 Å. The real crystal's pattern can be another.", "It is an altermagnet, of d-wave type. No translation or inversion takes one spin's atoms to the other's, but a twofold screw rotation does. So the two spins' bands are split, with a sign that changes across two surfaces through Γ. Of the orders that were searched, the best that isn't an altermagnet lies within 0.5 meV per Mn of it, which is too close to rank. An order that alternates from cell to cell is no altermagnet. For each of the 7 distinct ways to double the cell, the one that is most like this order was also run, with no atom moved from this order's own relaxed structure. The lowest of those, which alternates across the (010) planes, lies 2.5 meV per Mn higher. The energy that is given for the best other order counts the lowest of the doubled cells too.", "The splittings leave out spin–orbit coupling, and are between each band and the same band of the other spin at its k-point. A mean splitting is over a mesh of 251 k-points that is skewed to keep off the planes where symmetry allows no splitting. The largest splitting found in the top 1 eV of the filled states is 0.089 eV, between −0.53 and −0.44 eV from the valence top, at a point near k = (0.33, 0.25, 0.5). Bands are paired in order of energy, which understates a splitting where they cross. Here k is in the reciprocal axes of the conventional cell.", "The remaining notes are on the crystal's structure and ground state.", "In rougher runs, whose k-points may differ, another magnetic order lies only 2.5 meV per Mn above the one that is given, and has a gap in r²SCAN+U that is about 0.3 eV narrower."]}, "run_times": {"this_property": ["r²SCAN+U single point with band energies (32 atoms, 128 k-points, bands at 125 k-points, spin-polarised): 87 s on 16 vCPUs (AMD EPYC).", "r²SCAN+U single point, 8 runs (spin-polarised): from 25 s (32 atoms, 64 k-points) to 99 s (64 atoms, 32 k-points) on 16 vCPUs (AMD EPYC), summing to 8.1 min.", "Together these used 2.6 vCPU-hours."]}}